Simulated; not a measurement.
{"formula": "Cr3GeN", "space_group": "P-4m2", "property": "electric field gradients and quadrupole couplings", "method": {"name": "r²SCAN", "program": "dft", "known_error": "In our tests on 74 crystals, none a known magnet or with a U, 83 quadrupole couplings lay typically 10% from the measured ones, but small ones can be far off, and in four salts with nearly degenerate d orbitals Fe's Mössbauer splittings were mostly 1.6 to 3 times too large."}, "notes": ["The gradients are for atoms at rest. Vzz is the tensor's principal value of largest size. A coupling is the size of eQVzz/h, for the isotope's tabulated quadrupole moment Q (Stone, IAEA, INDC(NDS)-0833, 2021). A site's number counts its element's sites in the structure's order.", "The gradients are those of the magnetic state, whose order, uneven filling of the orbitals or slight distortion can give a site a gradient or an asymmetry that the structure's symmetry forbids. Where it makes a site's atoms differ, the largest is given. An NQR line leaves out the hyperfine field of that order, which would split it.", "The remaining notes are on the crystal's structure and ground state.", "A non-collinear magnetic order, of which none was calculated, may be lower.", "r²SCAN can give a metal moments that are too large, or that the real one lacks, and can choose the wrong order.", "r²SCAN puts the magnetic metals Cr, Fe and Co too low in energy beside many of their compounds, so this crystal's energy above the hull may be too high."], "caution": "Some of these results are doubtful; see the notes after them.", "values": {"sites": {"Cr1": {"Vzz_1e21_V_per_m2": -5.81, "asymmetry": 0.0, "isotope": "53Cr", "quadrupole_coupling_size_MHz": 21.1, "highest_NQR_line_MHz": 10.5}, "Cr2": {"Vzz_1e21_V_per_m2": -7.27, "asymmetry": 0.34, "isotope": "53Cr", "quadrupole_coupling_size_MHz": 26.4, "highest_NQR_line_MHz": 13.4}, "Ge": {"Vzz_1e21_V_per_m2": 2.48, "asymmetry": 0.0, "isotope": "73Ge", "quadrupole_coupling_size_MHz": 11.8, "highest_NQR_line_MHz": 1.96}, "N": {"Vzz_1e21_V_per_m2": -0.51, "asymmetry": 0.0, "Vzz_axis": "along c (towards a neighbouring Cr)", "isotope": "14N", "quadrupole_coupling_size_MHz": 0.25, "highest_NQR_line_MHz": 0.188}}}, "structure": {"cell": {"a": 3.993, "c": 3.979}, "sites": [["Cr", "1a", 0, 0, 0], ["Cr", "2g", 0, 0.5, 0.4321], ["Ge", "1b", 0.5, 0.5, 0], ["N", "1d", 0, 0, 0.5]], "relaxed_in": "r²SCAN", "starting_structure": "a calculated one from the Alexandria database"}, "ground_state": {"method": "r²SCAN", "program": "dft", "energy_above_hull_meV_per_atom": 54, "magnetic_order": "antiferromagnetic"}, "notes_on_the_results": {"notes": ["By Löwdin's projections, N's p orbital along the axis of Vzz holds 1.46 electrons, and the two across it 1.44 each on average. These counts move charge from anions to cations, so they compare only between sites with like neighbours, and to about 0.03 electron. In our tests an imbalance of under 0.2 electron followed the gradient poorly.", "At Cr1, Cr2 and Ge, a coarser mesh of k-points may change the gradient by up to a quarter, or by 0.04 × 10²¹ V/m² where it is small.", "The remaining notes are on the crystal's structure and ground state.", "The crystal's relaxation began in space group Pm-3m with 5 atoms in the primitive cell, and didn't keep that symmetry.", "Another structure of this formula, one built by analogy with a form of V₃GeN, in space group Cmcm, lies 37 meV per atom below the crystal.", "Another structure of this formula, a measured one (COD 1534296) in space group P-42_1m, lies 21 meV per atom below the crystal."]}, "run_times": {"this_property": ["r²SCAN single point with electric field gradients, 2 runs (10 atoms, spin-polarised): 21 s (1,440 k-points) and 46 s (3,150 k-points) on 16 vCPUs (Intel Xeon).", "r²SCAN single point (10 atoms, 648 k-points, spin-polarised): 90 s on 4 vCPUs (Intel Xeon).", "Together these used 24 vCPU-minutes."]}}